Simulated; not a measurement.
{"formula": "Pt3AuB", "space_group": "R-3m", "property": "optical response and colour of a metal", "method": {"name": "r²SCAN", "program": "dft", "known_error": "In our tests on 21 metals, its reflectance near 633 nm missed the measured one by 4 percentage points in the median, but by 19 to 28 in copper, TiN and AuAl₂, and in an earlier test by 38 in VN."}, "notes": ["The spectrum is that of independent particles, without local fields or spin–orbit coupling. The free electrons' damping isn't calculated, but taken as 0.1 eV. The transitions between bands are smeared by 0.1 eV, and their lifetimes, which would smooth peaks and dips, are left out.", "A reflectance is a flat surface's at normal incidence, and the colour is that of its mirror reflection in daylight. They and ε are means over polarisations. The film is free-standing and has that mean ε, and the sunlight is AM1.5G. The sphere is far smaller than the wavelength, and a value for a range is a mean over photon energy.", "r²SCAN puts the filled d bands of Au too high, so any transitions from them begin too low, in a true metal by some tenths of an eV.", "The lowest plasmon is taken as the first energy at which ε₁ rises through zero with an ε₂ under 2, or under 5 if that zero is sharp. The strongest peak of energy loss can lie far higher. Over 8 eV ε₁ often grazes zero, so the plasmon can be many eV wide, and another zero could have counted. Its energy hasn't been tested against measurement."], "values": {"unscreened_plasma_energy_of_free_electrons_eV": 6.02, "least_unscreened_plasma_energy_over_polarisations_eV": 5.0, "polarisation_of_plasmon_and_onset": "across c", "lowest_plasmon_eV": 23.8, "interband_onset_eV": null, "reflectance_percent": {"450 nm": 46, "550 nm": 54, "633 nm": 60, "650 nm": 62}, "permittivity_at_633_nm": {"ε1": -6.5, "ε2": 14}, "interband_ε2": {"0.5 eV": 50, "0.75 eV": 55, "1 eV": 48, "1.25 eV": 29, "1.5 eV": 21, "2 eV": 14, "3 eV": 12, "5 eV": 7.3}, "plasmonic_quality_−ε1/ε2_at_633_nm": 0.46, "colour_CIELAB": {"L*": 79, "a*": 2, "b*": 8, "C*": 9}, "sunlight_absorbed_by_an_opaque_piece_percent": 35, "daylight_through_a_10_nm_film_percent": 31, "width_of_hyperbolic_range_eV": 0.0, "absorption_of_a_small_sphere_in_water_um2_per_um3": {"400 to 700 nm": 20, "700 to 1350 nm": 4.1}, "mean_interband_ε2_from_800_to_2500_nm": 41}, "structure": {"cell": {"a": 5.638, "c": 15.861}, "sites": [["Pt", "18h", 0.1654, 0.8346, 0.4228], ["Au", "6c", 0, 0, 0.09], ["B", "6c", 0, 0, 0.3332]], "relaxed_in": "r²SCAN", "starting_structure": "a calculated one from the Alexandria database"}, "ground_state": {"method": "r²SCAN", "program": "dft", "energy_above_hull_meV_per_atom": 0, "magnetic_order": "none"}, "notes_on_the_results": {"notes": ["The free electrons' plasma energy is 6.02 eV (6.5 across c and 5.0 along c). The plasmon is given for light polarised across c, where the crystal conducts best. That polarisation's ε₁ first rises through zero at 2.76 eV, but with an ε₂ of 11 that is too damped to count as a plasmon. The lowest zero that is sharp, or has little loss, is the plasmon at 23.80 eV.", "For light polarised across c, the ε₂ of the transitions between bands is already over 1 at 0.3 eV, the lowest energy that is looked at, so no onset is given. A clear window, in which it stays under 1 just above the plasmon, is looked for only where the plasmon lies under 5 eV.", "At 633 nm, depending on the polarisation, it reflects 63% across c and 55% along c, a contrast of 8 points.", "The absorption of a small sphere of it in water has no strong, clear peak between 0.5 and 5 eV, but rises to 55 μm² per μm³ by 5 eV. The sphere's plasmon needs ε₁ near −3.5 and a small ε₂.", "From 4.21 eV to 4.70 eV, ε₁ is negative for one polarisation and positive for another, and that is the widest of several such stretches. But to count as hyperbolic it has to be larger in size than ε₂ in both, and no such range is 0.05 eV wide. Within that stretch it comes nearest at 4.49 eV, where ε is 0.70 + 7.8i across c and −0.55 + 6.3i along c."]}, "run_times": {"this_property": ["r²SCAN single point with independent-particle optics (10 atoms, 432 k-points, 152 bands, k·p interpolation between the k-points): 2.2 min on 4 vCPUs (Intel Xeon)."]}}